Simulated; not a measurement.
{"formula": "CdPo", "space_group": "F-43m", "property": "Raman spectrum", "method": {"name": "harmonic modes at Γ, from force constants by displacements in r²SCAN+rVV10", "program": "The DFT code, with our own scripts for the modes and their symmetries", "known_error": "In our tests on 8 metals, half of 23 measured Raman lines were met within 2.1%, but three were 13 to 15% off."}, "notes": ["The lines' areas aren't calculated.", "The k-points can move a metal's low modes far: in our tests a denser mesh raised one by half in one metal, and made a large imaginary one real in another.", "The vibrations are calculated without spin–orbit coupling, which can shift them with such heavy atoms.", "The remaining notes are on the crystal's structure and ground state.", "Nearly all the compounds of Po from which the hull is built are copies of like elements' compounds, so a missing competing phase is likelier than usual."], "caution": "Some of these results are doubtful; see the notes after them.", "structure": {"cell": {"a": 6.706}, "sites": [["Cd", "4a", 0, 0, 0], ["Po", "4c", 0.25, 0.25, 0.25]], "relaxed_in": "r²SCAN+rVV10", "starting_structure": "a measured one from the Crystallography Open Database"}, "values": {"lines_allowed_by_symmetry": 1, "strongest_line_cm-1": 124, "strongest_line_percent_of_area": null, "strongest_line_efficiency_1e-9_per_cm_per_sr": null, "total_efficiency_1e-9_per_cm_per_sr": null, "lines": [{"frequency_cm-1": 124, "symmetry": "T2", "kinetic_energy_and_motion": "Cd 65%, Po 35%"}], "optical_modes_by_where_symmetry_allows_them": {"Raman and infrared": "T2"}}, "ground_state": {"method": "r²SCAN+rVV10", "program": "dft", "energy_above_hull_meV_per_atom": 0, "magnetic_order": "none"}, "notes_on_the_results": {"notes": ["In r²SCAN+rVV10 the crystal has no gap, so any laser would be in resonance.", "A separate calculation of its harmonic spectrum, by frozen waves, found no imaginary mode at its own wavevectors.", "The remaining notes are on the crystal's structure and ground state.", "The ground state's bands, in r²SCAN+rVV10, touch or overlap only slightly, and that functional can close a real gap."]}, "run_times": {"this_property": ["r²SCAN+rVV10 finite-difference Γ-point phonons with their ground state (2 atoms, 14×14×14 k-mesh): 42 s on 16 vCPUs (Intel Xeon)."]}}